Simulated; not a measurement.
{"formula": "ScInS2", "space_group": "R3m", "property": "Seebeck coefficient against doping and temperature", "of": {"carriers": "holes"}, "method": {"name": "Boltzmann equation at a constant relaxation time, on r²SCAN's bands with spin–orbit coupling", "program": "The DFT code and BoltzTraP2 26.3.1", "known_error": "In our tests on 18 doped crystals with gaps under 1 eV in r²SCAN, it missed 76 measured coefficients by 24 μV/K in the median, and nine in ten by under 100."}, "notes": ["BoltzTraP2 interpolated the bands from 371 k-points that symmetry leaves distinct, and misses further points near the edges by about 1 meV.", "The undoped values hang on the gap, and the coefficient above all on the assumption that electrons and holes have the same relaxation time. At 300 K they hold only for a perfect crystal, since a real one's defects can outnumber so few carriers. At 300 K the coefficient can be tens of μV/K off, since the sums count no state over 18 kT from the Fermi level.", "Each mass is that of one parabolic band with as many holes and the same conductivity or Seebeck coefficient. Those are of the holes alone, and count the undoped crystal's own among them.", "The values without an axis are for grains of all orientations side by side.", "While one sign of carrier conducts, the coefficient depends on how the relaxation time changes with energy, and not on its length. The second set of values has scattering in proportion to the density of states, which in doped crystals missed measurements by more, nearly always falling short, and sometimes had the wrong sign.", "The highest power factor is sought among the dopings of 10¹⁷ to 10²¹ per cm³ that give the coefficient the carriers' own sign, and leave the Fermi level within 0.5 eV of the gap.", "Doping only moves the Fermi level in the static crystal's bands, which is crude at 10²¹ per cm³. Phonon drag and polarons are left out, and whether the crystal can be so doped or so heated isn't calculated."], "caution": "Some of these results are doubtful; see the notes after them.", "values": {"net_doping_per_cm3": [1e+18, 1e+19, 1e+20, 1e+21], "seebeck_coefficient_microvolt_per_K": {"300 K": [388, 199, 60, null], "600 K": [370, 281, 112, null], "900 K": [78, 256, 152, null]}, "seebeck_coefficient_with_scattering_by_density_of_states_microvolt_per_K": {"300 K": [340, 156, 36, null], "600 K": [400, 234, 73, null], "900 K": [285, 262, 106, null]}, "seebeck_coefficient_by_axis_microvolt_per_K": {"a": {"300 K": [394, 205, 66, null], "600 K": [277, 289, 122, null], "900 K": [-113, 194, 164, null]}, "c": {"300 K": [386, 196, 58, null], "600 K": [418, 277, 107, null], "900 K": [236, 289, 146, null]}}, "conductivity_over_relaxation_time_1e18_per_ohm_m_s": {"300 K": [0.083, 0.82, 7.4, null], "600 K": [0.095, 0.77, 7.1, null], "900 K": [0.49, 0.88, 6.8, null]}, "conductivity_over_relaxation_time_by_axis_1e18_per_ohm_m_s": {"a": {"300 K": [0.036, 0.36, 3.6, null], "600 K": [0.048, 0.36, 3.5, null], "900 K": [0.33, 0.47, 3.5, null]}, "c": {"300 K": [0.18, 1.7, 15, null], "600 K": [0.19, 1.6, 14, null], "900 K": [0.8, 1.7, 13, null]}}, "undoped_seebeck_coefficient_microvolt_per_K": {"300 K": 31, "600 K": 21, "900 K": 32}, "undoped_seebeck_coefficient_with_scattering_by_density_of_states_microvolt_per_K": {"300 K": 644, "600 K": 373, "900 K": 279}, "undoped_seebeck_coefficient_by_axis_microvolt_per_K": {"a": {"300 K": -387, "600 K": -232, "900 K": -165}, "c": {"300 K": 375, "600 K": 240, "900 K": 210}}, "undoped_conductivity_over_relaxation_time_1e18_per_ohm_m_s": {"300 K": 0.00013, "600 K": 0.051, "900 K": 0.47}, "undoped_conductivity_over_relaxation_time_by_axis_1e18_per_ohm_m_s": {"a": {"300 K": 9.1e-05, "600 K": 0.035, "900 K": 0.34}, "c": {"300 K": 0.00022, "600 K": 0.082, "900 K": 0.74}}, "undoped_carriers_of_each_sign_per_cm3": {"300 K": 870000000000000.0, "600 K": 3.7e+17, "900 K": 4e+18}, "fermi_level_below_the_valence_band_top_eV": {"300 K": [-0.05, 0.02, 0.16, null], "600 K": [-0.15, -0.03, 0.15, null], "900 K": [-0.17, -0.1, 0.12, null]}, "conductivity_mass_in_electron_masses": {"300 K": [0.34, 0.34, 0.38, null], "600 K": [0.36, 0.36, 0.4, null], "900 K": [0.39, 0.39, 0.41, null]}, "seebeck_mass_in_electron_masses": {"300 K": [0.44, 0.44, 0.44, null], "600 K": [0.44, 0.44, 0.45, null], "900 K": [0.45, 0.45, 0.45, null]}, "highest_power_factor_over_relaxation_time_1e10_W_per_m_K2_s": {"300 K": 3.6, "600 K": 9.3, "900 K": 16}, "doping_at_that_power_factor_per_cm3": {"300 K": 2e+19, "600 K": 6e+19, "900 K": 1e+20}, "seebeck_coefficient_at_that_power_factor_microvolt_per_K": {"300 K": 138, "600 K": 144, "900 K": 142}, "gap_of_these_bands_eV": 0.51}, "structure": {"cell": {"a": 3.733, "c": 22.582}, "sites": [["Sc", "3a", 0, 0, 0], ["In", "3a", 0, 0, 0.1703], ["S", "3a", 0, 0, 0.396], ["S", "3a", 0, 0, 0.6016]], "relaxed_in": "r²SCAN", "starting_structure": "a calculated one from the Alexandria database"}, "ground_state": {"method": "r²SCAN", "program": "dft", "energy_above_hull_meV_per_atom": 57, "magnetic_order": "none"}, "notes_on_the_results": {"notes": ["The undoped crystal's own electrons and holes change the coefficient by 10 μV/K or more up to 10¹⁸ per cm³ at 600 K and up to 10¹⁹ at 900 K, and the second set's often at heavier doping and lower temperature too. Those values hang on the gap, and on giving electrons and holes the same relaxation time. r²SCAN usually makes a gap too narrow. HSE06 gives these bands a gap of 0.88 eV.", "The bands have a gap of 0.51 eV, against a gap of 0.52 eV without spin–orbit coupling.", "Within 0.3 eV of their top, the valence bands have maxima at the zone-boundary point k = (0, 0, 1.5) (one valley). Here k is in the reciprocal axes of the conventional cell. Valleys with a barrier of under 15 meV between them count as one.", "A null Seebeck coefficient at one doping is where the Fermi level would lie over 0.5 eV beyond the gap, which wasn't calculated.", "The remaining notes are on the crystal's structure and ground state.", "Another structure of this formula, one built by analogy with a form of TlScS₂, in space group P6_3/mmc, lies 15 meV per atom below the crystal.", "At its size, the gap in r²SCAN is typically 20 to 40% too narrow, by our tests, and can be under half the real one."]}, "run_times": {"this_property": ["r²SCAN+SOC single point with band energies, 2 runs (4 atoms, 242 k-points): 17 s (bands at 50 k-points) and 17 s (bands at 63 k-points) on 4 vCPUs (AMD EPYC).", "r²SCAN+SOC single point with band energies, 2 runs (4 atoms, 242 k-points): 10 s (bands at 133 k-points) and 12 s (bands at 165 k-points) on 16 vCPUs (AMD EPYC).", "BoltzTraP2, band interpolation and Boltzmann transport (4 atoms, 8 bands, 371 irreducible k-points): 28 s on 4 vCPUs (AMD EPYC).", "BoltzTraP2, band interpolation and search for valleys (4 atoms, 8 bands, 371 irreducible k-points): 23 s on 4 vCPUs (AMD EPYC).", "Together these used 12 vCPU-minutes."]}}